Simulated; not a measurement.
{"layers_of": "tmeda", "formula": "C6H16N2", "series": "Only the coverage changes.", "abbreviations": {"tmeda": "tetramethylethylenediamine, C6H16N2"}, "face": "NiAl(100)", "about": "Part of a network of reactions for the thermal atomic layer deposition of NiAl on itself. The slab was cut from the crystal at rev-vdW-DF2's lattice (a = 2.881 Å), and is 8.6 Å thick, with its lowest 57% of atoms held and Al outermost. In rev-vdW-DF2 its surface energy is 26% above that of the lowest face that was tried, (110), at chemical potentials midway between those of the film's equilibria with its two neighbouring solids. In rev-vdW-DF2's tests of this slab with Cl, CO and an adatom, a finer k-mesh than the energies' moved an energy of adsorption by up to 0.02 eV (1.4%), a wider cell (where the site was the same) by 0.007 eV (0.4%), and more held layers by 0.03 eV (1.9%), where the percentages are of those energies' mean size.", "method": "Plane-wave PAW DFT in our DFT code. rev-vdW-DF2 made the structures and vibrations, from starts that learned potentials proposed, and r²SCAN+rVV10, optB88-vdW and RPBE are single points on those structures. optB88-vdW is close kin to rev-vdW-DF2, so their agreement shows little. RPBE has no dispersion, so it binds large fragments too weakly, to the slab and to each other. A star marks what is adsorbed. Energies are electronic, with no zero-point energy unless they say so. PET-MAD ran with D3 dispersion. The slab is Al48Ni36, with its lowest 48 atoms held, in a cell of 1.00 nm² by 30 Å, with a dipole correction. Its k-mesh is 2×2 shifted for structures and 3×3 shifted for energies, which are extrapolated from a Gaussian smearing of 0.2 eV. Each energy had a search for lower electronic states. rev-vdW-DF2's also tested for a magnet, and the other methods have spin only where it found one. Each layer is the lowest that was found with every copy whole and touching the slab, and with no atom of the slab over about 1.8 Å from its site. It has to repeat with the cell, so an order that doesn't fit is missed. Copies may not come within bonding distance, of about 1.25 single bonds, except by metal, Si or B atoms, or as bare P. Nothing here tests a layer against breaking up, or against a compound of the film. The cell holds only a few copies, and some counts can't pack evenly in it. So where the binding jumps, and by how much, depends on the cell as well as on the ligand. ", "known_errors": ["Against 9 binding energies of H, O and small molecules on Ru, Rh and Ir, derived from measurements, the mean absolute error was 0.33 eV (29% of the mean size) in rev-vdW-DF2, 0.49 (43%) in r²SCAN+rVV10, 0.33 (29%) in optB88-vdW and 0.29 (25%) in RPBE. In rev-vdW-DF2, all of them were too strong. RPBE's error is mostly that of NH₃ and two alkanes, which it binds too weakly or not at all. In rev-vdW-DF2, 7 differences between them of over 0.2 eV (0.61 on average) were 25% off, and 100% had the right sign. So rev-vdW-DF2 missed our pass mark (0.2 eV and 25%, with differences under 50% off and 85% right in sign). Trends between faces are barely tested. No measured case had a halogen, a precursor or a large ligand, or was on Mo or a compound.", "Against the 7 densest layers seen in vacuum on Ru and Rh, the mean absolute error was 0.10 of a layer (17% of the mean size) in rev-vdW-DF2, 0.14 (23%) in r²SCAN+rVV10, 0.10 (17%) in optB88-vdW and 0.08 (14%) in RPBE. Ours end where one more molecule binds by under 30 kT, partly at assumed temperatures, and Cl's and Br's were 56% and 31% too dense in rev-vdW-DF2, though slow sticking may limit the measured ones. Against 2 measured falls of binding with coverage on Ru, the mean absolute error was 0.18 eV (41% of the mean size) in rev-vdW-DF2, 0.15 (34%) in r²SCAN+rVV10, 0.18 (40%) in optB88-vdW and 0.07 (16%) in RPBE. So rev-vdW-DF2 met our pass mark (20% in the layers, and 0.2 eV and 50% in the falls). No measured case was of a large ligand, or on Mo or a compound.", "For 42 random fragments and faces, a search twice as long from another seed differed by 0.010 eV a copy on average over 216 counts (4% of their mean change with coverage), and 0.24 at worst, where no atom of the slab had moved by over 0.8 Å. Where one had, it was 0.037 eV a copy on average over 69 counts (11% of their mean change with coverage), and 0.23 at worst.", "In 54 random cases with no spin in the narrower cells, VASP's r²SCAN+rVV10 gave the changes in a copy's mean energy with coverage within 0.011 eV of this program's on average (2.4% of their mean size), and 0.05 eV at worst."], "search": "At each count the learned potential PET-MAD began 64 to 96 relaxations, of ordered and random arrangements and of changes to the lowest. Another learned potential also ranked the lowest, with short anneals. DFT relaxed up to 4 of each count, and a lower one may exist.", "reaction": "tmeda(g) → tmeda*", "how_to_read": "A further copy's energy is the mean for those added since the row before. Structures have z from the clean slab's highest atom, and leave out H. Distances between copies leave out H.", "clean_face_in_rev-vdW-DF2": {"sides_Å": [[10.39, 0.0], [-3.99, 9.59]], "repeats_of_its_smallest_cell": 12, "work_function_eV": 4.22, "highest_atoms_Å": "Ni 2.40 8.79 -1.36; Ni 4.79 7.19 -1.37; Ni 7.19 5.59 -1.36; Ni -1.60 7.99 -1.37; Ni 0.80 6.39 -1.37; Ni 3.20 4.79 -1.37; Ni 5.59 3.20 -1.37; Ni 7.99 1.60 -1.36; Ni -0.80 4.00 -1.36; Ni 1.60 2.40 -1.36; Ni 3.99 0.80 -1.37; Ni 0.00 0.00 -1.37; Al 2.80 6.79 0.00; Al 5.19 5.19 0.00; Al 7.59 3.59 0.00; Al -1.20 5.99 0.00; Al 1.20 4.40 0.00; Al 3.60 2.80 0.00; Al 5.99 1.20 0.00; Al 4.39 9.19 0.00; Al -0.40 2.00 0.00; Al 2.00 0.40 0.00; Al 0.40 8.39 0.00; Al 6.79 7.59 0.00"}, "layers": [{"copies": 1, "per_nm²": 1.0, "each_further_copy_eV": {"rev-vdW-DF2": -1.74, "r²SCAN+rVV10": -1.88, "optB88-vdW": -1.83, "RPBE": -0.17, "range": "1.71 eV, 122% of their mean size (0.14 eV without RPBE)", "signs": "agree"}, "in_rev-vdW-DF2": {"copies_by_their_bonds": {"N to 1 Al (×2)": 1}, "bonds_to_the_slab_Å": {"N–Al": "2.24"}, "mean_bader_charge_e": -0.39, "work_function_eV": 2.47, "largest_move_of_a_slab_atom_Å": 0.17, "structure_Å": "C -0.15 5.18 2.85; N -1.34 5.95 2.38; C -1.26 7.29 3.01; C -2.54 5.20 2.88; C -3.85 5.98 2.88; N -5.05 5.24 2.38; C -5.13 3.89 3.01; C -6.24 6.00 2.85"}}, {"copies": 2, "per_nm²": 2.0, "each_further_copy_eV": {"rev-vdW-DF2": -0.7, "r²SCAN+rVV10": -0.69, "optB88-vdW": -0.88, "RPBE": 0.75, "range": "1.63 eV, 216% of their mean size (0.19 eV without RPBE)", "signs": "differ, but only by RPBE's"}, "mean_of_all_copies_eV": {"rev-vdW-DF2": -1.22, "r²SCAN+rVV10": -1.29, "optB88-vdW": -1.35, "RPBE": 0.29}, "in_rev-vdW-DF2": {"copies_by_their_bonds": {"N to 1 Al (×2)": 1, "N to 1 Al": 1}, "bonds_to_the_slab_Å": {"N–Al": "2.30 to 2.35"}, "to_the_nearest_other_copy_Å": "3.59", "mean_bader_charge_e": -0.32, "work_function_eV": 1.99, "largest_move_of_a_slab_atom_Å": 0.24, "structure_Å": "C 4.49 7.02 2.88; N 3.11 6.68 2.47; C 2.77 5.37 3.07; C 2.25 7.77 3.01; C 0.76 7.46 3.00; N -0.05 8.58 2.46; C 0.30 9.86 3.10; C -1.46 8.31 2.82; C 8.25 4.78 2.94; N 7.69 3.51 2.45; C 6.32 3.39 2.98; C 8.52 2.35 2.89; C 8.88 2.26 4.37; N 10.11 2.97 4.72; C 11.29 2.27 4.23; C 10.20 3.18 6.16"}}, {"copies": 3, "per_nm²": 3.0, "each_further_copy_eV": {"rev-vdW-DF2": -0.89, "r²SCAN+rVV10": -0.97, "optB88-vdW": -1.15, "RPBE": 0.48, "range": "1.63 eV, 187% of their mean size (0.26 eV without RPBE)", "signs": "differ, but only by RPBE's"}, "mean_of_all_copies_eV": {"rev-vdW-DF2": -1.11, "r²SCAN+rVV10": -1.18, "optB88-vdW": -1.29, "RPBE": 0.36}, "in_rev-vdW-DF2": {"copies_by_their_bonds": {"N to 1 Al": 3}, "bonds_to_the_slab_Å": {"N–Al": "2.30 to 2.35"}, "to_the_nearest_other_copy_Å": "3.12 to 3.55", "mean_bader_charge_e": -0.23, "work_function_eV": 1.77, "largest_move_of_a_slab_atom_Å": 0.14, "structure_Å": "C 3.47 3.54 5.38; N 4.82 4.08 5.39; C 5.44 3.92 6.70; C 5.66 3.49 4.35; C 5.26 3.75 2.90; N 5.30 5.16 2.41; C 4.12 5.92 2.90; C 6.51 5.86 2.89; C 7.81 0.08 5.11; N 9.12 0.69 5.33; C 9.57 0.46 6.70; C 10.11 0.18 4.38; C 9.90 0.50 2.91; N 9.98 1.92 2.46; C 8.82 2.70 2.94; C 11.21 2.55 3.00; C 1.56 7.69 2.86; N 0.35 8.43 2.43; C 0.46 9.81 2.95; C -0.89 7.78 2.94; C -1.15 7.80 4.45; N -0.24 7.02 5.29; C -0.29 5.60 4.99; C -0.53 7.26 6.70"}}], "denser_layers": "With 4 copies PET-MAD's relaxations left no such layer: a copy rose out of contact with the slab (22 starts); two copies came within bonding distance (10 starts). DFT didn't try that count. So the last row is where the search ended, and a real layer may saturate before or after it.", "whether_the_methods_agree_on_further_copies": {"margin_eV": 0.05, "on_each_member's_sign": {"agree": 1, "disagree": 2}, "on_each_pair's_order": {"agree": 3, "disagree": 0}}, "run_times": ["a search for a fragment's layers with the learned potential PET-MAD (204 atoms): 2,414 s on 16 vCPUs (AMD EPYC).", "anneals by molecular dynamics, and relaxations with a learned potential, and not DFT, 3 runs (108 to 156 atoms): 97 to 117 s each on one shared H100.", "relaxations with a learned potential, and not DFT, 3 runs (108 to 156 atoms): 1 to 2 s each on one shared H100.", "rev-vdW-DF2 relaxation of a slab in our DFT code, 14 runs (84 to 156 atoms): 53 to 421 s each on 16 vCPUs (AMD EPYC, Intel Xeon).", "rev-vdW-DF2 single point on a slab in our DFT code, with a search for lower electronic states, 5 runs (84 to 156 atoms): 39 to 543 s each on 16 vCPUs (AMD EPYC, Intel Xeon).", "r²SCAN+rVV10 single point on a slab in our DFT code, with a search for lower electronic states, 4 runs (84 to 156 atoms): 214 to 661 s each on 16 vCPUs (AMD EPYC, Intel Xeon).", "optB88-vdW single point on a slab in our DFT code, with a search for lower electronic states, 4 runs (84 to 156 atoms): 72 to 180 s each on 16 vCPUs (AMD EPYC, Intel Xeon).", "RPBE single point on a slab in our DFT code, with a search for lower electronic states, 4 runs (84 to 156 atoms): 40 to 79 s each on 16 vCPUs (AMD EPYC, Intel Xeon)."]}